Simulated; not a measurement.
{"material": "amorphous SiO₂/largely crystalline HfO₂ with an oxide layer of 75% Ba and 25% Tb", "family": "dipole layers between amorphous silica and largely crystalline hafnia", "design": {"dopant": "Tb", "codopant": "Ba", "share": 75}, "added_cations_1e14_per_cm2": {"Ba": 5.44, "Tb": 1.81}, "method": "Learned potentials made this structure. NEP89 quenched the two films, and PET-MAD relaxed them, and then, with every mass set to 25 u, melted the middle of the stack at 5000 K, held it at 3200 K for 4.5 ps, cooled it to 1400 K in 9 ps and then to 100 K, and relaxed it. r²SCAN in our DFT code at 500 eV (PAW, Γ point, dipole correction) then relaxed it for up to 12 steps, towards 0.12 eV/Å. Atoms tagged 0 stayed where the potentials put them, and those tagged 2 moved as one body. The undoped stacks' and crystalline oxides' values were calculated beforehand in our DFT code, with the same PAW files. A threshold shift is the vacuum step of a blank, which is the same stack with a layer of HfO₂, less this stack's. The learned potential is poor for open 4f shells, so it melted Y in place of Tb, and only the DFT relaxation tells the two apart. There Tb is trivalent, with its 4f electrons held in the core, so their levels are left out of the gap.", "check_against_measurements": "This method missed its check: for six elements, differences between mean shifts were 0.32 V off, where 0.25 was allowed and predicting no change gives 0.44. That supports a large change's direction, and not its size. The other quantities are unchecked. No measured shift was compared for Ba. No measured shift was compared for Tb.", "limits": "There is no silicon channel, gate metal or fixed charge, and the layer was put at the interface by hand. The potentials have no explicit long-range electrostatics. PET-MAD's energies favour large dipoles more than r²SCAN's do, so it probably exaggerates differences between layers. The slab's free faces can set its gap. The melt's height is fixed by an assumed volume for each oxide, which the added thickness mostly repeats.", "note": "This is one small glass. Its step scatters from glass to glass by 0.6 to 1.2 V, depending on the layer, so only the mean of many is a prediction. A state's shares are as our DFT code divides it among the atoms, and another division would give other shares.", "caution": "Some of these results are doubtful; see the notes after them.", "zero_of_the_shifts": "The blank only adds HfO₂ to HfO₂, which should shift nothing, yet its vacuum step lies 0.26 ± 0.05 V from that of the stack with no layer, for an unknown cause. So the zero of these shifts is unsure by about that much, and those from the blank were mostly more negative than the measured ones.", "threshold_shift_of_all_cells_V": {"mean": -1.059, "standard_error": 0.084, "cells": 127, "mean_from_the_stack_with_no_layer": -0.798}, "r2SCAN": {"vacuum_step_hafnia_less_silica_eV": -0.509, "slab_gap_eV": 4.224, "highest_filled_state_shares": {"O": 0.96, "Si": 0.0, "Hf": 0.03, "Ba": 0.01, "Tb": 0.0}, "lowest_empty_state_shares": {"O": 0.46, "Si": 0.01, "Hf": 0.53, "Ba": 0.01, "Tb": 0.0}, "threshold_shift_V": -0.757, "largest_force_left_eV_per_angstrom": 0.115, "dopants": {"Ba": {"effective_coordination_number": 6.06, "oxygen_bond_angstrom": 2.724, "share_of_its_oxygens_on_Si": 0.57, "share_of_its_oxygens_on_Hf": 0.57}, "Tb": {"effective_coordination_number": 5.13, "oxygen_bond_angstrom": 2.283, "share_of_its_oxygens_on_Si": 0.56, "share_of_its_oxygens_on_Hf": 0.44}}, "Si_O_Si_bridges": 41, "oxygens_on_one_Si": 14, "O_O_bonds": 0}, "structure_from_the_learned_potentials": {"cell_angstrom": [10.5, 10.5, 29.0], "elements": "O O Si O O O O O O Si Si O Si Si Si O O O Si O O O Si O O O Si Si O O Si O O O Si O Si O O Si O O O O O Si O Si O Si Si O O Si Si Si O O O O O Si O O O O Si Si O O O O Hf O O Hf Hf O O Hf O O O Hf O O O O O O O O O Hf O O O Hf Hf O O Hf O Hf O O Hf O Hf O Hf O O O Hf O Hf Hf O O O O O Hf Hf O Hf Hf Hf Hf O O O O O O Hf O O O O Hf O O O O Ba O Ba Ba Ba Ba O O O O Tb O Tb Ba O", "tags": "01111011100000101111101111100001011011100010001001100011011011101101010121122121111122211211222211222111122221212111122222112112111111221122222211111111111111111", "positions_angstrom": [[4.499, 5.243, 7.832], [1.848, 2.573, 9.597], [6.465, 4.116, 11.543], [7.876, 0.68, 15.427], [9.778, 5.685, 10.739], [5.368, 9.921, 7.662], [8.038, 3.682, 11.292], [8.682, 1.518, 10.036], [9.889, 7.746, 9.152], [0.792, 3.009, 8.483], [7.914, 2.068, 6.208], [8.447, 5.785, 8.341], [2.76, 0.124, 5.468], [0.438, 2.083, 5.698], [8.92, 6.532, 9.643], [2.792, 8.955, 5.054], [2.398, 3.484, 12.039], [8.556, 9.588, 10.321], [2.703, 5.094, 11.82], [10.196, 8.088, 11.736], [0.775, 9.826, 10.054], [0.823, 3.657, 5.313], [6.211, 7.05, 11.181], [5.881, 8.262, 12.133], [7.669, 7.14, 10.459], [7.34, 0.478, 12.145], [1.623, 2.352, 11.187], [3.788, 9.513, 7.855], [1.086, 4.467, 7.764], [6.609, 2.054, 5.203], [2.963, 7.455, 5.885], [3.189, 5.175, 10.256], [4.731, 3.863, 5.578], [6.272, 0.724, 9.702], [4.617, 5.307, 9.468], [4.02, 1.155, 5.049], [2.071, 0.418, 15.01], [1.397, 6.031, 12.161], [9.504, 6.225, 13.422], [8.201, 5.135, 6.884], [9.337, 1.757, 5.455], [6.716, 5.608, 6.315], [0.023, 2.528, 11.614], [8.079, 3.522, 6.912], [2.84, 0.066, 7.087], [6.01, 0.874, 8.078], [5.196, 6.747, 9.941], [5.057, 2.26, 5.736], [9.622, 5.495, 6.114], [9.255, 2.887, 10.581], [7.671, 0.422, 10.597], [3.342, 8.028, 7.362], [1.396, 0.926, 5.008], [5.08, 5.308, 6.303], [2.293, 9.847, 10.67], [10.318, 6.45, 12.091], [7.493, 1.018, 7.399], [2.676, 8.829, 11.807], [5.798, 3.291, 12.736], [1.676, 6.366, 5.902], [5.648, 4.162, 10.1], [7.81, 9.918, 16.371], [9.928, 3.442, 9.242], [4.261, 6.503, 5.504], [3.381, 9.778, 9.44], [2.059, 2.018, 14.971], [0.707, 5.04, 6.251], [10.004, 8.879, 10.296], [0.707, 1.94, 7.28], [2.307, 0.89, 11.408], [5.08, 1.998, 7.348], [3.305, 10.168, 14.231], [9.099, 4.743, 22.453], [5.713, 10.168, 20.361], [7.437, 7.454, 18.184], [3.848, 2.156, 23.559], [7.348, 2.157, 23.561], [9.768, 3.37, 16.697], [5.597, 6.105, 23.934], [0.751, 9.041, 16.488], [8.935, 4.841, 20.359], [4.544, 8.734, 17.667], [5.254, 7.493, 20.045], [5.681, 7.313, 16.682], [0.344, 8.88, 22.177], [9.1, 3.301, 23.983], [3.847, 8.879, 22.174], [2.565, 7.487, 19.572], [6.847, 6.042, 15.55], [3.852, 6.157, 21.975], [9.004, 10.033, 20.313], [7.614, 10.231, 17.993], [7.342, 8.878, 22.176], [9.092, 9.992, 22.461], [7.346, 6.159, 21.975], [9.093, 0.857, 23.933], [2.123, 5.078, 20.385], [0.658, 6.458, 19.77], [5.595, 9.995, 22.464], [7.352, 3.629, 22.167], [2.097, 3.298, 23.977], [0.306, 0.718, 19.8], [3.961, 0.624, 18.763], [5.655, 3.92, 17.987], [1.494, 2.24, 19.322], [0.348, 6.159, 21.974], [5.6, 4.745, 22.452], [5.596, 0.86, 23.94], [0.344, 7.402, 23.564], [10.493, 10.198, 18.172], [3.846, 7.403, 23.563], [2.14, 10.292, 20.373], [9.092, 8.547, 23.988], [5.751, 4.906, 20.312], [9.245, 3.726, 18.595], [7.547, 4.774, 18.212], [7.382, 6.193, 19.84], [0.346, 2.156, 23.557], [2.095, 6.103, 23.93], [3.85, 3.627, 22.165], [2.096, 0.856, 23.93], [0.344, 0.908, 21.974], [9.212, 7.325, 20.111], [7.31, 0.81, 19.77], [7.342, 7.403, 23.565], [0.281, 5.046, 18.434], [3.313, 1.85, 20.014], [2.095, 9.99, 22.458], [9.039, 8.678, 18.665], [3.957, 5.928, 19.828], [6.415, 5.67, 12.122], [1.348, 7.611, 15.285], [2.284, 10.342, 16.559], [0.211, 7.657, 18.034], [3.853, 0.908, 21.976], [2.095, 8.546, 23.986], [4.042, 9.069, 19.496], [3.927, 3.493, 19.004], [7.343, 0.909, 21.977], [0.348, 3.628, 22.163], [5.593, 8.55, 23.992], [2.099, 4.742, 22.452], [9.096, 6.105, 23.932], [5.598, 3.303, 23.978], [9.136, 1.982, 19.592], [6.452, 2.2, 18.703], [2.056, 3.6, 17.036], [4.784, 5.831, 17.913], [9.368, 6.023, 15.993], [4.889, 0.596, 16.476], [9.682, 2.093, 14.487], [4.834, 0.73, 12.393], [3.708, 5.648, 12.934], [6.564, 9.017, 15.824], [9.104, 8.892, 16.334], [5.062, 3.542, 16.152], [2.933, 7.798, 13.788], [4.408, 6.948, 15.182], [5.352, 5.011, 14.375], [8.04, 8.709, 13.421], [0.546, 10.321, 14.758]]}, "structure_after_r2SCAN": {"cell_angstrom": [10.5, 10.5, 29.0], "elements": "O O Si O O O O O O Si Si O Si Si Si O O O Si O O O Si O O O Si Si O O Si O O O Si O Si O O Si O O O O O Si O Si O Si Si O O Si Si Si O O O O O Si O O O O Si Si O O O O Hf O O Hf Hf O O Hf O O O Hf O O O O O O O O O Hf O O O Hf Hf O O Hf O Hf O O Hf O Hf O Hf O O O Hf O Hf Hf O O O O O Hf Hf O Hf Hf Hf Hf O O O O O O Hf O O O O Hf O O O O Ba O Ba Ba Ba Ba O O O O Tb O Tb Ba O", "tags": "01111011100000101111101111100001011011100010001001100011011011101101010121122121111122211211222211222111122221212111122222112112111111221122222211111111111111111", "positions_angstrom": [[4.499, 5.243, 7.832], [1.864, 2.557, 9.572], [6.523, 4.115, 11.478], [8.067, 0.647, 15.292], [9.846, 5.72, 10.663], [5.368, 9.921, 7.662], [8.102, 3.716, 11.268], [8.682, 1.544, 9.99], [9.906, 7.764, 9.053], [0.792, 3.009, 8.483], [7.914, 2.068, 6.208], [8.447, 5.785, 8.341], [2.76, 0.124, 5.468], [0.438, 2.083, 5.698], [8.952, 6.566, 9.608], [2.792, 8.955, 5.054], [2.431, 3.467, 12.0], [8.617, 9.613, 10.222], [2.767, 5.064, 11.782], [10.286, 8.109, 11.616], [0.819, 9.853, 9.936], [0.823, 3.657, 5.313], [6.244, 7.051, 11.138], [5.858, 8.245, 12.094], [7.72, 7.188, 10.449], [7.408, 0.437, 12.099], [1.651, 2.336, 11.162], [3.788, 9.513, 7.855], [1.086, 4.467, 7.764], [6.609, 2.054, 5.203], [2.963, 7.455, 5.885], [3.245, 5.14, 10.22], [4.731, 3.863, 5.578], [6.292, 0.722, 9.692], [4.664, 5.296, 9.448], [4.02, 1.155, 5.049], [2.272, 0.407, 14.802], [1.475, 6.016, 12.076], [9.595, 6.272, 13.323], [8.201, 5.135, 6.884], [9.337, 1.757, 5.455], [6.716, 5.608, 6.315], [0.052, 2.504, 11.572], [8.079, 3.522, 6.912], [2.84, 0.066, 7.087], [6.01, 0.874, 8.078], [5.248, 6.741, 9.891], [5.057, 2.26, 5.736], [9.622, 5.495, 6.114], [9.282, 2.887, 10.561], [7.714, 0.415, 10.55], [3.342, 8.028, 7.362], [1.396, 0.926, 5.008], [5.08, 5.308, 6.303], [2.306, 9.85, 10.624], [10.419, 6.482, 12.0], [7.493, 1.018, 7.399], [2.674, 8.784, 11.706], [5.866, 3.261, 12.647], [1.676, 6.366, 5.902], [5.722, 4.157, 10.031], [8.051, 9.874, 16.222], [9.938, 3.457, 9.226], [4.261, 6.503, 5.504], [3.429, 9.821, 9.428], [2.238, 2.001, 14.697], [0.707, 5.04, 6.251], [10.059, 8.898, 10.189], [0.707, 1.94, 7.28], [2.298, 0.866, 11.394], [5.08, 1.998, 7.348], [3.524, 10.134, 14.073], [9.386, 4.691, 22.26], [5.996, 10.119, 20.174], [7.71, 7.4, 18.008], [4.135, 2.105, 23.365], [7.635, 2.106, 23.367], [10.021, 3.318, 16.531], [5.884, 6.054, 23.74], [0.991, 9.033, 16.308], [9.225, 4.787, 20.17], [4.762, 8.698, 17.483], [5.53, 7.449, 19.842], [5.928, 7.266, 16.558], [0.631, 8.828, 21.984], [9.387, 3.249, 23.789], [4.134, 8.827, 21.98], [2.832, 7.444, 19.386], [7.066, 5.963, 15.425], [4.138, 6.106, 21.781], [9.288, 9.979, 20.132], [7.883, 10.169, 17.838], [7.629, 8.826, 21.982], [9.379, 9.94, 22.267], [7.632, 6.107, 21.781], [9.38, 0.806, 23.739], [2.395, 5.024, 20.186], [0.927, 6.399, 19.577], [5.882, 9.944, 22.27], [7.639, 3.577, 21.973], [2.384, 3.247, 23.783], [0.584, 0.67, 19.62], [4.255, 0.585, 18.588], [5.918, 3.853, 17.841], [1.768, 2.177, 19.114], [0.635, 6.108, 21.78], [5.887, 4.694, 22.258], [5.883, 0.809, 23.746], [0.631, 7.35, 23.37], [10.763, 10.145, 17.996], [4.133, 7.352, 23.37], [2.422, 10.241, 20.177], [9.378, 8.495, 23.794], [6.026, 4.854, 20.114], [9.503, 3.668, 18.428], [7.817, 4.726, 18.032], [7.657, 6.137, 19.653], [0.633, 2.104, 23.363], [2.382, 6.052, 23.736], [4.137, 3.576, 21.971], [2.383, 0.805, 23.736], [0.63, 0.857, 21.78], [9.484, 7.272, 19.936], [7.594, 0.758, 19.598], [7.629, 7.351, 23.371], [0.536, 4.996, 18.243], [3.581, 1.792, 19.838], [2.382, 9.939, 22.264], [9.315, 8.625, 18.501], [4.217, 5.891, 19.644], [6.468, 5.664, 12.05], [1.606, 7.575, 15.158], [2.48, 10.401, 16.371], [0.479, 7.62, 17.855], [4.14, 0.857, 21.782], [2.382, 8.494, 23.792], [4.31, 9.032, 19.323], [4.198, 3.426, 18.836], [7.63, 0.857, 21.783], [0.635, 3.577, 21.969], [5.88, 8.498, 23.798], [2.386, 4.691, 22.258], [9.383, 6.054, 23.738], [5.885, 3.251, 23.784], [9.421, 1.922, 19.411], [6.755, 2.154, 18.531], [2.302, 3.52, 16.854], [5.044, 5.762, 17.737], [9.595, 5.989, 15.889], [5.126, 0.541, 16.276], [9.88, 2.044, 14.366], [4.895, 0.77, 12.244], [3.792, 5.595, 12.877], [6.811, 8.962, 15.687], [9.356, 8.871, 16.147], [5.264, 3.445, 16.026], [3.167, 7.783, 13.66], [4.655, 6.932, 15.058], [5.501, 4.962, 14.312], [8.12, 8.638, 13.316], [0.769, 10.27, 14.552]]}, "notes_on_the_results": {"known_limit": "Where our DFT code holds a lanthanide's 4f shell in the core, it uses pslibrary's PAW files with an added f projector. That projector was set by agreement with VASP, so a repeat in VASP isn't wholly independent. "}, "run_times": ["melt and quench of 2 cells with the learned potential PET-MAD, 64 runs (161 atoms): 2,252 to 5,806 s each on 4 vCPUs (AMD EPYC, Intel Xeon).", "r²SCAN relaxation in our DFT code, 127 runs (161 atoms): 147 to 1,047 s each on 16 vCPUs (AMD EPYC, Intel Xeon).", "HSE06 single point in our DFT code, 4 runs (161 atoms): 501 to 868 s each on 16 vCPUs (AMD EPYC, Intel Xeon)."]}